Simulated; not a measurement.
{"formula": "Ni2Pd9Pt", "space_group": "P4/mmm", "property": "band gap", "method": {"name": "HSE06, without phonons or spin–orbit coupling", "program": "dft", "known_error": "In our tests HSE06 closed several narrow gaps, of up to 0.3 eV, and an optical one of 0.75 eV. A zero can also be false where the real crystal has a lower symmetry."}, "notes": ["The remaining notes are on the crystal's structure and ground state.", "r²SCAN can give a metal moments that are too large, or that the real one lacks, and can choose the wrong order."], "caution": "The crystal's structure or ground state is in some doubt; see the notes after the results.", "structure": {"cell": {"a": 3.864, "c": 11.597}, "sites": [["Ni", "2g", 0, 0, 0.3348], ["Pd", "1c", 0.5, 0.5, 0], ["Pd", "2e", 0, 0.5, 0.5], ["Pd", "2h", 0.5, 0.5, 0.3367], ["Pd", "4i", 0, 0.5, 0.1733], ["Pt", "1a", 0, 0, 0]], "relaxed_in": "r²SCAN", "starting_structure": "a calculated one from the Alexandria database"}, "values": {"band_gap_eV": 0.0}, "ground_state": {"method": "r²SCAN", "program": "dft", "energy_above_hull_meV_per_atom": 34, "band_gap_eV": 0.0, "band_gap_with_spin_orbit_eV": 0.0, "magnetic_order": "ferromagnetic", "kind_of_order_is_decided_in_this_method": false}, "notes_on_the_results": {"notes": ["Neither spin has a gap at the Fermi level in HSE06.", "The remaining notes are on the crystal's structure and ground state.", "A distortion to a lower symmetry shifts atoms by up to 0.02 Å, which is averaged out in the structure that is given."]}, "run_times": {"this_property": ["HSE06 single point with band energies (12 atoms, 96 k-points, bands at 9 k-points, spin-polarised): 6.6 min on 16 vCPUs (AMD EPYC).", "HSE06 single point (12 atoms, 96 k-points, spin-polarised): 6.1 min on 16 vCPUs (AMD EPYC).", "Together these used 3.4 vCPU-hours."]}}